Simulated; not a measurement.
{"formula": "Tl2CdZnBr6", "space_group": "P1", "property": "Bader charges", "method": {"name": "r²SCAN+rVV10, with Bader's analysis of the density", "program": "our DFT code", "known_error": "In our tests on over 100 crystals, our DFT code's and VASP's mean charges of an element differed by 0.01 e in the median, and by about 0.3 e at most, in perchlorates, where our DFT code's match a calculation with all the electrons."}, "notes": ["Sites are numbered by element in the order of the structure's list, and are given only where an element's atoms differ by 0.05 e or more.", "A Bader charge is not an oxidation state: in a salt it's usually smaller, and in an alloy it also counts how the atoms share the space.", "Our own script averages the atoms' charges, and gives any maximum of the density on a bond between two like atoms of a non-metal or metalloid to those atoms.", "The values leave out spin–orbit coupling.", "The remaining notes are on the crystal's structure and ground state.", "Without spin–orbit coupling, the gap in r²SCAN+rVV10 of a halide of Tl or Pb is typically about 10% too narrow."], "caution": "The crystal's structure or ground state is in some doubt; see the notes after the results.", "values": {"mean_charges_e": {"Tl": 0.71, "Cd": 1.04, "Zn": 1.02, "Br": -0.58}, "charges_of_unlike_sites_e": {"Br1": -0.6, "Br2": -0.59, "Br3": -0.57, "Br4": -0.59, "Br5": -0.57, "Br6": -0.55}, "mean_basin_volumes_Å3": {"Tl": 32.3, "Cd": 18.9, "Zn": 13.4, "Br": 36.5}}, "structure": {"cell": {"a": 6.703, "b": 7.342, "c": 7.575, "alpha": 66.38, "beta": 83.62, "gamma": 68.38}, "sites": [["Tl", "1a", 0, 0, 0], ["Tl", "1a", 0.6442, -0.1163, 0.6369], ["Cd", "1a", 0.7435, 0.497, 0.2941], ["Zn", "1a", 0.2176, 0.5962, 0.6491], ["Br", "1a", 0.145, 0.9679, 0.5505], ["Br", "1a", 0.056, 0.4544, 0.9406], ["Br", "1a", 0.0946, 0.5451, 0.3843], ["Br", "1a", 0.5207, 0.883, 0.0681], ["Br", "1a", 0.604, 0.4092, 0.6638], ["Br", "1a", 0.628, 0.2435, 0.2145]], "relaxed_in": "r²SCAN+rVV10", "starting_structure": "a calculated one from the Alexandria database"}, "ground_state": {"method": "r²SCAN+rVV10", "program": "our DFT code", "energy_above_hull_meV_per_atom": 58, "magnetic_order": "none"}, "notes_on_the_results": {"notes": ["The remaining notes are on the crystal's structure and ground state.", "The crystal's relaxation moved far from the starting structure."]}, "run_times": {"this_property": ["Our DFT code, r²SCAN+rVV10 single point with Bader charges (10 atoms, 140 k-points): 26 s on 16 vCPUs (Intel Xeon)."]}}